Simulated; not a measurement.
{"material": "Cmcm CsCuO(110) on P2₁/m ZrS₃(001)", "family": "junctions of semiconductors and insulators", "design": {"substrate": "ZrS3", "film": "CsCuO", "fit": 1}, "method": "One abrupt interface between two stoichiometric slabs in vacuum, at 0 K, with the film strained to the substrate. Indices are on the axes of each space group's standard setting. Each crystal was relaxed beforehand in r²SCAN+rVV10 in VASP. The learned potential PET-MAD ranked its faces and endings, and with D3 chose the arrangement, and but for magnetic metals and some other magnets set the film's thinning and inner displacements and each slab's far face, which DFT holds as they are. r²SCAN+rVV10 in our DFT code (PAW, 480 eV, dipole correction) relaxed up to 6 Å on each side of the interface, and the same atoms of each slab alone, for up to three pairs of endings. The values are those of the pair with the highest work of separation less the cost of its two cuts, which is the potential's less what the bare slabs gain in DFT. Band edges are those of the unstrained bulk crystals in HSE06, plus any spin–orbit shift from r²SCAN in VASP, lined up by the atoms' potentials in each slab's middle, and followed to the interface along any field there.", "check_against_measurements": {"summary": "The valence offsets were compared with published measurements on 103 pairs, whatever face was measured, and the conduction offsets on 40, many of them derived from measured gaps. They were 0.91 and 0.93 eV off (root mean square). Half of the valence offsets were within 0.38 eV, but 19 missed by over 1 eV, and the worst by 3.9 eV. Sorted afterwards, those with a face that is said to be made neutral by a partly filled plane, or with a warning of a field, did no better than predicting no change, and those with a gap of over 6 eV were about 1.2 eV off. The work and the dipole are unchecked. About a fifth of the library was added after this comparison: most of its magnets, ordered alloys and semimetals, every crystal of over 24 atoms, and those with Pr, Nd or a noble gas.", "properties": {"valence offset": {"bar": "missed, with a mean error in a change of 0.92 eV, against a bar of 0.35 and 1.76 for predicting no change", "least_change_taken_as_resolved": "0.95 eV"}, "conduction offset": {"bar": "missed, with a mean error in a change of 0.70 eV, against a bar of 0.35 and 1.42 for predicting no change", "least_change_taken_as_resolved": "0.95 eV"}}}, "warnings": ["Nothing tests how far the two crystals would react in time, or whether this interface could be grown. Other faces, endings or oxygen contents can give very different values."], "caution": "Some of these results are doubtful; see the notes after them.", "substrate": {"formula": "ZrS3", "space_group": "P2_1/m", "lattice_lengths_A": [5.143, 3.637, 9.022], "face": "(001)", "cells_in_the_ending": 1, "outer_planes_before_relaxing": "S₂, Zr at 1.6 Å, S at 2.5 Å", "on_the_relaxed_bare_face": "each element's outermost atom lies at a depth of 0.0 Å for S and 1.6 Å for Zr", "hse06_gap_eV": 1.97, "r2scan_rvv10_gap_without_spin_orbit_coupling_eV": 1.43, "spin_orbit_coupling_included": true, "bare_ionisation_energy_eV": 6.61, "bare_electron_affinity_eV": 4.64}, "film": {"formula": "CsCuO", "space_group": "Cmcm", "lattice_lengths_A": [6.007, 10.218, 4.916], "face": "(110)", "cells_in_the_ending": 1, "outer_planes_before_relaxing": "Cs, O at 1.0 Å, Cu₂ at 1.7 Å, O at 2.3 Å", "on_the_relaxed_bare_face": "each element's outermost atom lies at a depth of 0.0 Å for Cs, 1.0 Å for O and 1.5 Å for Cu", "note": "The lattice lengths are the unstrained crystal's, and the bare levels the strained film's.", "hse06_gap_eV": 2.19, "r2scan_rvv10_gap_without_spin_orbit_coupling_eV": 1.18, "spin_orbit_coupling_included": true, "bare_ionisation_energy_eV": 2.51, "bare_electron_affinity_eV": 0.32}, "fit": "3 cells of CsCuO(110) on 5 of ZrS₃(001), with [001] along [100], in 93.5 Å² and 210 atoms; the film is strained by +4.6% and +2.3% in the plane and −2.2% along its normal", "values": {"valence_offset_eV": 1.37, "conduction_offset_eV": 1.59, "work_of_separation_J_per_m2": 0.35, "shortest_distance_across_A": 3.51, "interface_dipole_eV": -2.73, "alignment": "staggered (type II), with the lower conduction edge in ZrS₃ and the higher valence edge in CsCuO"}, "standard_errors": {"valence_offset_eV": 0.2, "conduction_offset_eV": 0.2, "interface_dipole_eV": 0.2}, "definitions": {"valence_offset_eV": "The film's valence edge less the substrate's.", "conduction_offset_eV": "The film's conduction edge less the substrate's.", "work_of_separation_J_per_m2": "The energy to part the interface into two relaxed slabs, with the film still strained.", "shortest_distance_across_A": "The shortest distance between an atom of the substrate and one of the film.", "interface_dipole_eV": "How far joining raises the film's levels against the substrate's, from where a common vacuum level puts them.", "standard_errors": "Rough allowances for tied endings, a field in a slab, charge in r²SCAN's bands or a semimetal's gap on the k-mesh. They aren't statistical, and leave out the method's own error."}, "search": ["the learned potential PET-MAD, with D3's dispersion, relaxed 32 placings, and has a work of separation of 0.51 J/m² for this one", "ZrS₃ ends, before relaxing and in one cell of its face, in S₂, Zr at 1.6 Å, S at 2.5 Å", "CsCuO ends, before relaxing and in one cell of its face, in Cs, O at 1.0 Å, Cu₂ at 1.7 Å, O at 2.3 Å"], "other_endings": [], "bonding": "shortest distance across 3.51 Å (Cs–S, the film's atom first); contacts within 1.17 times their covalent radii and 0.7 Å of both atoms' shortest: Cs–S 10.7 per nm² at 3.51–4.08 Å", "structure": {"cell_A": [[0.0, 5.143, 0.0], [-18.184, 0.0, 0.0], [0.0, 0.0, 64.0]], "symbols": "S S Zr S S Zr S S S S Zr S S Zr S S S S Zr S S Zr S S S S Zr S S Zr S S S S Zr S S Zr S S S S Zr S S Zr S S S S Zr S S Zr S S S S Zr S S Zr S S S S Zr S S Zr S S S S Zr S S Zr S S S S Zr S S Zr S S S S Zr S S Zr S S S S Zr S S Zr S S S S Zr S S Zr S S S S Zr S S Zr S S Cs O Cu Cu O Cs Cs O Cu Cu O Cs Cs O Cu Cu O Cs Cs O Cu Cu O Cs Cs O Cu Cu O Cs Cs O Cu Cu O Cs Cs O Cu Cu O Cs Cs O Cu Cu O Cs Cs O Cu Cu O Cs Cs O Cu Cu O Cs Cs O Cu Cu O Cs Cs O Cu Cu O Cs Cs O Cu Cu O Cs Cs O Cu Cu O Cs Cs O Cu Cu O Cs", "substrate_atoms": 120, "positions_from_the_learned_potential_A": [[-13.64, 5.06, 6.86], [-13.64, 1.98, 6.87], [-11.82, 0.95, 8.43], [-11.82, 3.52, 9.35], [-13.64, 0.94, 10.3], [-13.64, 3.52, 11.21], [-11.82, 2.47, 12.77], [-11.82, 4.54, 12.79], [-13.64, 1.09, 15.81], [-13.64, 3.15, 15.83], [-11.82, 2.11, 17.39], [-11.82, 4.68, 18.29], [-13.64, 2.11, 19.26], [-13.64, 4.68, 20.16], [-11.82, 3.64, 21.72], [-11.82, 0.56, 21.74], [-13.64, 2.25, 24.76], [-13.64, 4.31, 24.78], [-11.82, 3.27, 26.34], [-11.82, 0.7, 27.25], [-13.64, 3.27, 28.21], [-13.64, 0.7, 29.1], [-11.8, 4.82, 30.69], [-11.8, 1.74, 30.68], [-10.0, 5.06, 6.86], [-10.01, 1.98, 6.87], [-8.18, 0.95, 8.43], [-8.18, 3.52, 9.35], [-10.0, 0.94, 10.3], [-10.0, 3.52, 11.21], [-8.18, 2.47, 12.77], [-8.18, 4.54, 12.79], [-10.0, 1.09, 15.81], [-10.0, 3.15, 15.83], [-8.18, 2.11, 17.39], [-8.18, 4.68, 18.29], [-10.0, 2.11, 19.26], [-10.0, 4.68, 20.16], [-8.18, 3.64, 21.72], [-8.18, 0.56, 21.74], [-10.0, 2.25, 24.76], [-10.0, 4.31, 24.78], [-8.18, 3.27, 26.34], [-8.17, 0.7, 27.25], [-10.0, 3.27, 28.2], [-9.99, 0.7, 29.07], [-8.19, 4.82, 30.69], [-8.19, 1.73, 30.68], [-6.36, 5.06, 6.86], [-6.37, 1.98, 6.87], [-4.55, 0.95, 8.43], [-4.55, 3.52, 9.35], [-6.37, 0.94, 10.3], [-6.36, 3.52, 11.21], [-4.55, 2.47, 12.77], [-4.55, 4.54, 12.79], [-6.36, 1.09, 15.81], [-6.36, 3.15, 15.83], [-4.55, 2.11, 17.39], [-4.55, 4.68, 18.29], [-6.36, 2.11, 19.26], [-6.36, 4.68, 20.16], [-4.55, 3.64, 21.72], [-4.55, 0.56, 21.74], [-6.36, 2.25, 24.76], [-6.36, 4.31, 24.78], [-4.55, 3.27, 26.34], [-4.55, 0.7, 27.25], [-6.36, 3.27, 28.21], [-6.36, 0.7, 29.1], [-4.55, 4.81, 30.72], [-4.55, 1.73, 30.72], [-2.73, 5.06, 6.86], [-2.73, 1.98, 6.87], [-0.91, 0.95, 8.43], [-0.91, 3.52, 9.35], [-2.73, 0.94, 10.3], [-2.73, 3.52, 11.21], [-0.91, 2.47, 12.77], [-0.91, 4.54, 12.79], [-2.73, 1.09, 15.81], [-2.73, 3.15, 15.83], [-0.91, 2.11, 17.39], [-0.91, 4.68, 18.29], [-2.73, 2.11, 19.26], [-2.73, 4.68, 20.16], [-0.91, 3.64, 21.72], [-0.91, 0.56, 21.74], [-2.73, 2.25, 24.76], [-2.73, 4.31, 24.78], [-0.91, 3.27, 26.34], [-0.91, 0.7, 27.26], [-2.73, 3.27, 28.21], [-2.74, 0.7, 29.09], [-0.91, 4.82, 30.67], [-0.91, 1.74, 30.66], [-17.27, 5.06, 6.86], [-17.28, 1.98, 6.87], [-15.46, 0.95, 8.43], [-15.46, 3.52, 9.35], [-17.28, 0.94, 10.3], [-17.27, 3.52, 11.21], [-15.46, 2.47, 12.77], [-15.46, 4.54, 12.79], [-17.27, 1.09, 15.81], [-17.27, 3.15, 15.83], [-15.46, 2.11, 17.39], [-15.46, 4.68, 18.29], [-17.27, 2.11, 19.26], [-17.27, 4.68, 20.16], [-15.46, 3.64, 21.72], [-15.46, 0.56, 21.74], [-17.27, 2.25, 24.76], [-17.27, 4.31, 24.78], [-15.46, 3.27, 26.34], [-15.45, 0.7, 27.25], [-17.27, 3.27, 28.21], [-17.25, 0.7, 29.09], [-15.45, 4.82, 30.72], [-15.45, 1.74, 30.71], [-0.34, 0.6, 57.14], [-16.9, 3.18, 56.14], [-3.6, 4.46, 55.62], [-3.6, 1.9, 55.62], [-2.43, 0.61, 55.08], [-0.79, 3.18, 54.03], [-3.37, 0.59, 52.13], [-1.65, 3.19, 51.19], [-0.54, 4.48, 50.54], [-0.54, 1.91, 50.54], [-17.62, 0.63, 49.89], [-3.77, 3.24, 48.96], [-0.42, 0.59, 47.06], [-16.89, 3.19, 46.13], [-3.65, 4.48, 45.48], [-3.65, 1.91, 45.48], [-2.55, 0.63, 44.83], [-0.83, 3.24, 43.9], [-3.54, 0.59, 42.0], [-1.82, 3.19, 41.06], [-0.71, 4.48, 40.42], [-0.71, 1.91, 40.42], [-17.78, 0.63, 39.77], [-16.06, 3.24, 38.84], [-0.42, 0.65, 36.89], [-16.95, 3.22, 35.98], [-3.66, 4.54, 35.43], [-3.66, 1.98, 35.43], [-2.51, 0.68, 34.94], [-0.86, 3.25, 33.79], [-12.46, 0.6, 57.14], [-10.83, 3.18, 56.14], [-15.72, 4.46, 55.62], [-15.72, 1.9, 55.62], [-14.55, 0.61, 55.08], [-12.92, 3.18, 54.03], [-15.49, 0.59, 52.13], [-13.77, 3.19, 51.19], [-12.66, 4.48, 50.54], [-12.66, 1.91, 50.54], [-11.56, 0.63, 49.89], [-15.9, 3.24, 48.96], [-12.55, 0.59, 47.06], [-10.82, 3.19, 46.13], [-15.78, 4.48, 45.48], [-15.78, 1.91, 45.48], [-14.67, 0.63, 44.83], [-12.95, 3.24, 43.9], [-15.66, 0.59, 42.0], [-13.94, 3.19, 41.06], [-12.83, 4.48, 40.42], [-12.83, 1.91, 40.42], [-11.72, 0.63, 39.77], [-10.0, 3.24, 38.84], [-12.5, 0.65, 36.82], [-10.86, 3.18, 35.88], [-15.79, 4.5, 35.43], [-15.79, 1.94, 35.43], [-14.65, 0.65, 34.91], [-13.13, 3.24, 33.6], [-6.4, 0.6, 57.14], [-4.77, 3.18, 56.14], [-9.66, 4.46, 55.62], [-9.66, 1.9, 55.62], [-8.49, 0.61, 55.08], [-6.85, 3.18, 54.03], [-9.43, 0.59, 52.13], [-7.71, 3.19, 51.19], [-6.6, 4.48, 50.54], [-6.6, 1.91, 50.54], [-5.49, 0.63, 49.89], [-9.83, 3.24, 48.96], [-6.48, 0.59, 47.06], [-4.76, 3.19, 46.13], [-9.72, 4.48, 45.48], [-9.72, 1.91, 45.48], [-8.61, 0.63, 44.83], [-6.89, 3.24, 43.9], [-9.6, 0.59, 42.0], [-7.88, 3.19, 41.06], [-6.77, 4.48, 40.42], [-6.77, 1.91, 40.42], [-5.66, 0.63, 39.77], [-3.94, 3.24, 38.84], [-6.5, 0.69, 36.85], [-4.83, 3.26, 35.96], [-9.7, 4.46, 35.34], [-9.69, 1.91, 35.33], [-8.55, 0.61, 34.85], [-6.79, 3.27, 33.58]], "relaxed_positions_A": [[-13.64, 5.06, 6.86], [-13.64, 1.98, 6.87], [-11.82, 0.95, 8.43], [-11.82, 3.52, 9.35], [-13.64, 0.94, 10.3], [-13.64, 3.52, 11.21], [-11.82, 2.47, 12.77], [-11.82, 4.54, 12.79], [-13.64, 1.09, 15.81], [-13.64, 3.15, 15.83], [-11.82, 2.11, 17.39], [-11.82, 4.68, 18.29], [-13.64, 2.11, 19.26], [-13.64, 4.68, 20.16], [-11.82, 3.64, 21.72], [-11.82, 0.56, 21.74], [-13.64, 2.25, 24.76], [-13.64, 4.31, 24.78], [-11.82, 3.27, 26.34], [-11.83, 0.7, 27.23], [-13.64, 3.27, 28.22], [-13.64, 0.7, 29.1], [-11.8, 4.81, 30.68], [-11.8, 1.74, 30.67], [-10.0, 5.06, 6.86], [-10.01, 1.98, 6.87], [-8.18, 0.95, 8.43], [-8.18, 3.52, 9.35], [-10.0, 0.94, 10.3], [-10.0, 3.52, 11.21], [-8.18, 2.47, 12.77], [-8.18, 4.54, 12.79], [-10.0, 1.09, 15.81], [-10.0, 3.15, 15.83], [-8.18, 2.11, 17.39], [-8.18, 4.68, 18.29], [-10.0, 2.11, 19.26], [-10.0, 4.68, 20.16], [-8.18, 3.64, 21.72], [-8.18, 0.56, 21.74], [-10.0, 2.25, 24.76], [-10.0, 4.31, 24.78], [-8.18, 3.27, 26.34], [-8.17, 0.7, 27.23], [-10.0, 3.27, 28.21], [-10.0, 0.7, 29.07], [-8.2, 4.81, 30.68], [-8.2, 1.74, 30.68], [-6.36, 5.06, 6.86], [-6.37, 1.98, 6.87], [-4.55, 0.95, 8.43], [-4.55, 3.52, 9.35], [-6.37, 0.94, 10.3], [-6.36, 3.52, 11.21], [-4.55, 2.47, 12.77], [-4.55, 4.54, 12.79], [-6.36, 1.09, 15.81], [-6.36, 3.15, 15.83], [-4.55, 2.11, 17.39], [-4.55, 4.68, 18.29], [-6.36, 2.11, 19.26], [-6.36, 4.68, 20.16], [-4.55, 3.64, 21.72], [-4.55, 0.56, 21.74], [-6.36, 2.25, 24.76], [-6.36, 4.31, 24.78], [-4.55, 3.27, 26.34], [-4.55, 0.7, 27.24], [-6.36, 3.27, 28.22], [-6.36, 0.7, 29.1], [-4.55, 4.81, 30.71], [-4.55, 1.74, 30.71], [-2.73, 5.06, 6.86], [-2.73, 1.98, 6.87], [-0.91, 0.95, 8.43], [-0.91, 3.52, 9.35], [-2.73, 0.94, 10.3], [-2.73, 3.52, 11.21], [-0.91, 2.47, 12.77], [-0.91, 4.54, 12.79], [-2.73, 1.09, 15.81], [-2.73, 3.15, 15.83], [-0.91, 2.11, 17.39], [-0.91, 4.68, 18.29], [-2.73, 2.11, 19.26], [-2.73, 4.68, 20.16], [-0.91, 3.64, 21.72], [-0.91, 0.56, 21.74], [-2.73, 2.25, 24.76], [-2.73, 4.31, 24.78], [-0.91, 3.27, 26.34], [-0.91, 0.7, 27.24], [-2.73, 3.27, 28.22], [-2.74, 0.7, 29.09], [-0.91, 4.81, 30.67], [-0.91, 1.74, 30.66], [-17.27, 5.06, 6.86], [-17.28, 1.98, 6.87], [-15.46, 0.95, 8.43], [-15.46, 3.52, 9.35], [-17.28, 0.94, 10.3], [-17.27, 3.52, 11.21], [-15.46, 2.47, 12.77], [-15.46, 4.54, 12.79], [-17.27, 1.09, 15.81], [-17.27, 3.15, 15.83], [-15.46, 2.11, 17.39], [-15.46, 4.68, 18.29], [-17.27, 2.11, 19.26], [-17.27, 4.68, 20.16], [-15.46, 3.64, 21.72], [-15.46, 0.56, 21.74], [-17.27, 2.25, 24.76], [-17.27, 4.31, 24.78], [-15.46, 3.27, 26.34], [-15.45, 0.7, 27.23], [-17.27, 3.27, 28.21], [-17.26, 0.7, 29.09], [-15.45, 4.81, 30.71], [-15.45, 1.74, 30.71], [-0.32, 0.6, 57.12], [-16.88, 3.18, 56.12], [-3.58, 4.46, 55.6], [-3.59, 1.9, 55.6], [-2.42, 0.61, 55.06], [-0.78, 3.18, 54.01], [-3.35, 0.59, 52.1], [-1.63, 3.19, 51.17], [-0.52, 4.48, 50.52], [-0.52, 1.91, 50.52], [-17.6, 0.63, 49.87], [-3.76, 3.24, 48.94], [-0.41, 0.59, 47.04], [-16.87, 3.19, 46.11], [-3.64, 4.48, 45.46], [-3.64, 1.91, 45.46], [-2.53, 0.63, 44.81], [-0.81, 3.24, 43.88], [-3.52, 0.59, 41.98], [-1.8, 3.19, 41.04], [-0.69, 4.48, 40.4], [-0.69, 1.91, 40.4], [-17.77, 0.63, 39.75], [-16.04, 3.24, 38.81], [-0.43, 0.66, 36.92], [-16.94, 3.22, 35.95], [-3.68, 4.54, 35.4], [-3.68, 1.96, 35.4], [-2.51, 0.68, 34.92], [-0.87, 3.25, 33.83], [-12.44, 0.6, 57.12], [-10.82, 3.18, 56.12], [-15.71, 4.46, 55.6], [-15.71, 1.9, 55.6], [-14.54, 0.61, 55.06], [-12.9, 3.18, 54.01], [-15.48, 0.59, 52.1], [-13.76, 3.19, 51.17], [-12.65, 4.48, 50.52], [-12.65, 1.91, 50.52], [-11.54, 0.63, 49.87], [-15.88, 3.24, 48.94], [-12.53, 0.59, 47.04], [-10.81, 3.19, 46.11], [-15.76, 4.48, 45.46], [-15.76, 1.91, 45.46], [-14.65, 0.63, 44.81], [-12.93, 3.24, 43.88], [-15.64, 0.59, 41.98], [-13.92, 3.19, 41.04], [-12.81, 4.48, 40.4], [-12.81, 1.91, 40.4], [-11.7, 0.63, 39.75], [-9.98, 3.24, 38.81], [-12.51, 0.65, 36.85], [-10.85, 3.19, 35.83], [-15.79, 4.51, 35.41], [-15.79, 1.93, 35.41], [-14.64, 0.65, 34.9], [-13.1, 3.24, 33.65], [-6.38, 0.6, 57.12], [-4.76, 3.18, 56.12], [-9.65, 4.46, 55.6], [-9.65, 1.9, 55.6], [-8.48, 0.61, 55.06], [-6.84, 3.18, 54.01], [-9.42, 0.59, 52.1], [-7.69, 3.19, 51.17], [-6.59, 4.48, 50.52], [-6.59, 1.91, 50.52], [-5.48, 0.63, 49.87], [-9.82, 3.24, 48.94], [-6.47, 0.59, 47.04], [-4.75, 3.19, 46.11], [-9.7, 4.48, 45.46], [-9.7, 1.91, 45.46], [-8.59, 0.63, 44.81], [-6.87, 3.24, 43.88], [-9.58, 0.59, 41.98], [-7.86, 3.19, 41.04], [-6.75, 4.48, 40.4], [-6.75, 1.91, 40.4], [-5.64, 0.63, 39.75], [-3.92, 3.24, 38.81], [-6.52, 0.69, 36.88], [-4.83, 3.25, 35.92], [-9.7, 4.47, 35.3], [-9.7, 1.9, 35.3], [-8.54, 0.61, 34.83], [-6.8, 3.27, 33.63]], "largest_force_eV_per_A": 0.036}, "notes_on_the_results": {"warnings": ["In r²SCAN's narrower gaps the two crystals' bands overlap, so charge that passes between them may make the offsets too small.", "The calculated cell of CsCuO differs in shape from its measured one by over 5%, so the fit and the strains may not be the real crystal's."]}, "run_times": ["structure search with the learned potential PET-MAD and D3 (210 atoms): 347 s on 16 vCPUs (AMD EPYC).", "r²SCAN+rVV10 potentials and edges of a bulk crystal in our DFT code, 2 runs (6 to 8 atoms): 5 to 8 s each on 16 vCPUs (AMD EPYC).", "HSE06 band edges of a bulk crystal in our DFT code, 2 runs (6 to 8 atoms): 8 to 9 s each on 16 vCPUs (AMD EPYC).", "r²SCAN+rVV10 relaxation of a slab in our DFT code, 3 runs (90 to 210 atoms): 130 to 1,000 s each on 16 vCPUs (AMD EPYC).", "r²SCAN+rVV10 single point of a slab in our DFT code, 3 runs (90 to 210 atoms): 86 to 330 s each on 16 vCPUs (AMD EPYC)."]}